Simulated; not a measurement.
{"formula": "RhAuBi2", "space_group": "P-3m1", "property": "Mössbauer parameters", "of": {"nucleus": "197Au"}, "method": {"name": "r²SCAN", "program": "dft", "known_error": "Those of linear gold(I) were 11 to 38% too small, and those of square-planar gold(III) up to 1.9 mm/s off, most of all where the measured one is near zero."}, "notes": ["Spin–orbit coupling is left out, which can move the gradients at and beside Au and Bi. In our tests it moved some heavy elements' by next to nothing, and Bi's in Bi₂Se₃ by over half."], "values": {"sites": {"Au": {"isomer_shift_mm_per_s": null, "quadrupole_splitting_mm_per_s": -2.36, "Vzz_1e21_V_per_m2": -22.3, "asymmetry": 0, "Vzz_axis": "along c (towards a neighbouring Rh)"}}}, "structure": {"cell": {"a": 4.4, "c": 5.595}, "sites": [["Rh", "1a", 0, 0, 0], ["Au", "1b", 0, 0, 0.5], ["Bi", "2d", "1/3", "2/3", 0.2161]], "relaxed_in": "r²SCAN", "starting_structure": "a calculated one from the Open Quantum Materials Database"}, "ground_state": {"method": "r²SCAN", "program": "dft", "energy_above_hull_meV_per_atom": 54, "magnetic_order": "none"}, "notes_on_the_results": {"notes": ["The parameters are for atoms at rest. Velocities are for the γ ray of 77.3 keV. The splitting has the sign of eQVzz, for the ground level's tabulated quadrupole moment Q of +547 mb (Stone, IAEA, INDC(NDS)-0833, 2021).", "At Au the isomer shift comes out as +2.35 mm/s.", "By Löwdin's projections in the DFT code, Au's d orbitals hold 9.67 electrons, and dxy + dx²−y² − (dxz + dyz)/2 − dz² is +0.03, with z along the axis of Vzz. These counts move charge from anions to cations, so they compare only between sites with like neighbours, and to about 0.03 electron. A positive imbalance makes Vzz more positive, but uneven p orbitals, which aren't counted, often outweigh it.", "The isomer shift is against a source in Pt, from the density at the nucleus by a straight line that is fitted to the measured shifts of 12 sites. It misses those by nearly a fifth of their range, so the shift isn't given as a value."]}, "run_times": {"this_property": ["r²SCAN single point with electric field gradients (4 atoms, 12,348 k-points): 3.2 min on 4 vCPUs (Intel Xeon).", "r²SCAN single point with electric field gradients on a coarser k-mesh as a check (4 atoms, 4,500 k-points): 70 s on 4 vCPUs (Intel Xeon).", "r²SCAN single point (4 atoms, 2,304 k-points): 19 s on 4 vCPUs (AMD EPYC).", "Together these used 19 vCPU-minutes."]}}